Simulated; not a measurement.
{"formula": "PdF4", "space_group": "Fdd2", "property": "doping limits", "method": {"name": "r²SCAN supercells of the charged native defects, at one k-point, corrected for their size, and set against HSE06's band edges", "program": "VASP 6.6.1, with our DFT code for the band edges and the permittivity, and pydefect 0.10.1 for the correction", "known_error": "Where two crystals' limits differed by 0.75 eV or more, the one with the lower value had reached the higher measured carrier density in 26 of 26 p-type pairs, mostly against three oxides, and 36 of 47 n-type ones, and in wide gaps the limits can be too hopeful by 0.7 eV or more."}, "notes": ["The limits are from vacancies of Pd and F; interstitial Pd and F; the antisites F on Pd and Pd on F. Net charges are in brackets, with any spin. With its electrons paired, each is taken at its usual charges, or, if it has none, at growing charges of both signs, up to one that is too great for it, and beyond 4 only as far as its ions' full charges lead. Unpaired electrons are tried where one of those states has a level for them. A listed state needn't be the defect's stable one anywhere in the gap, and at a high charge may include carriers that the host traps beside it. The supercell has 80 atoms, and its images lie 10.8 Å apart. There, at one mean-value k-point, away from Γ, VASP relaxed 60 defect structures with PBEsol, and then, with r²SCAN, each defect's best at each charge that it held. A relaxation stops, often at its first step in the second functional, once it is predicted to gain under 4 meV more in the first or 8 meV in the second, and that gain is counted. One that runs out of steps may have up to 50 meV left. The size correction (after Kumagai and Oba) uses a static permittivity of 3.6 to 5.6 by axis.", "A limit is the Fermi level at which the first of these native defects costs nothing, and says nothing of whether a dopant dissolves or is shallow. The growth may be as rich in F as the element is at 0 K, and isn't limited by the hot gas.", "The remaining notes are on the crystal's structure and ground state.", "In our tests on compounds of Rh, Ir, Pd, Pt or Au with oxygen or a halogen, the gap in r²SCAN was typically 30 to 50% narrower than HSE06's, which may itself be too wide."], "structure": {"cell": {"a": 9.16, "b": 9.426, "c": 5.794}, "sites": [["Pd", "8a", 0, 0, 0], ["F", "16b", 0.1132, 0.0895, 0.7807], ["F", "16b", 0.1144, 0.0915, 0.2589]], "relaxed_in": "r²SCAN", "starting_structure": "a measured one from the Crystallography Open Database"}, "values": {"host_band_gap_eV": 2.98, "p_type_limit_above_valence_band_eV": -0.88, "n_type_limit_below_conduction_band_eV": -0.68, "growth_for_these_limits": "the best for each doping", "are_only_lower_bounds": true}, "ground_state": {"method": "r²SCAN", "program": "our DFT code", "energy_above_hull_meV_per_atom": 0, "magnetic_order": "none"}, "notes_on_the_results": {"notes": ["Aligned by the mean electrostatic potential, HSE06's valence-band top lies 1.24 eV below r²SCAN's, and its conduction-band bottom 0.51 eV above r²SCAN's, whose gap is 1.23 eV with the supercell's settings. In compounds of Pd, HSE06's gap may err either way, and the limits with it, which we haven't checked. The chemical potentials are bounded by the crystal's competing phases, calculated in our DFT code with r²SCAN at 0 K. Any lower form of its own formula is ignored.", "p-type limit: −0.88 eV, counted from the valence-band top into the gap, and so inside the band. Only with the Fermi level there would interstitial F (+) and interstitial Pd (2+, spin 1) cost nothing. This is in the growth that favours p-type doping most, with chemical potentials, counted from the elements at 0 K, of −5.45 eV for Pd and −0.34 eV for F.", "In that growth, with the Fermi level at the valence-band top, the formation energies, in the order in which the donors would pin it, are 0.88 eV for interstitial F (+), 1.75 eV for interstitial Pd (2+, spin 1), 3.51 eV for Pd on F (2+, spin 1/2), 1.90 eV for the F vacancy (+), 2.81 eV for interstitial Pd (+, spin 3/2) and 4.20 eV for Pd on F (+, spin 1). Interstitial F (+) has 2 F at 1.71 to 1.74 Å.", "n-type limit: −0.68 eV, counted from the conduction-band bottom into the gap, and so inside the band. Only with the Fermi level there would the F vacancy (−) and the Pd vacancy (2−) cost nothing. In a gap this wide, the error in that edge leaves it open whether n-type doping is hindered. This is in the growth that favours n-type doping most, with chemical potentials, counted from the elements at 0 K, of −4.47 eV for Pd and −0.59 eV for F.", "In that growth, with the Fermi level at the conduction-band bottom, the formation energies, in the order in which the acceptors would pin it, are 0.68 eV for the F vacancy (−), 1.36 eV for the Pd vacancy (2−), 1.50 eV for interstitial F (−), 1.65 eV for the Pd vacancy (−, spin 1/2), 3.89 eV for Pd on F (−, spin 1) and 4.04 eV for F on Pd (−). Around the F vacancy (−), its nearest Pd (at first 1.84 Å away) moves about 0.1 Å inwards.", "Interstitial Pd (4+), interstitial Pd (3+), F on Pd (+) and Pd on F (3+) are left out, since each doesn't hold that charge here, and takes electrons from the valence band or from distant atoms. The Pd vacancy (4−), the Pd vacancy (3−), F on Pd (5−), F on Pd (4−), Pd on F (3−) and Pd on F (2−) are left out, since each doesn't hold that charge here, and gives electrons to the conduction band or to distant atoms. F on Pd (3−) is left out, since it gave no energy, so a limit may in truth lie deeper in the gap. Whether a defect holds a charge was tested only in PBEsol or r²SCAN, so a state that is left out might be held with the Fermi level between r²SCAN's band edge and HSE06's. Both limits lie beyond r²SCAN's own band edges, so such a state could pin the Fermi level sooner. A hole or an electron in a wide orbital that is made of a band's own states is taken to move with that band's edge from r²SCAN to HSE06. The formation energies above include that change, which is 1.01 eV for F on Pd (−). Far inside a band, a charge state that wasn't calculated can form first. So may one that the defect doesn't hold at the band's edge. Such a limit can therefore be too hopeful, by up to about 1 eV.", "A self-trapped electron in the perfect crystal, which isn't counted here, costs nothing with the Fermi level perhaps 0.21 eV below the conduction-band bottom, so by this method it pins the Fermi level there first."]}, "run_times": {"this_property": ["Our DFT code, r²SCAN single point (10 atoms, 72 k-points): 7 s on 4 vCPUs (AMD EPYC).", "Our DFT code, HSE06 single point with band energies (10 atoms, 5×5×5 k-mesh, bands at 3 k-points): 62 s on 16 vCPUs (AMD EPYC).", "Our DFT code, r²SCAN single point with band energies (10 atoms, 189 k-points, bands at 4 k-points): 12 s on 4 vCPUs (AMD EPYC).", "Our DFT code, r²SCAN DFPT Γ-point phonons, permittivity and Born charges with their ground state (10 atoms, 6×6×6 k-mesh, further k-points of its own for the field's response): 29 s on 16 vCPUs (AMD EPYC).", "pydefect, finite-size charge corrections, 74 runs: 2 to 3 s each on 4 vCPUs, summing to 2.8 min.", "Its runs, timed or not, include those on the perfect crystal, and any on an element, but not those behind its hull of competing phases."]}}